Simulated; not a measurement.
{"formula": "PbS2", "space_group": "Pa-3", "property": "Seebeck coefficient against doping and temperature", "of": {"carriers": "electrons"}, "method": {"name": "Boltzmann equation at a constant relaxation time, on r²SCAN's bands with spin–orbit coupling and without rVV10", "program": "The DFT code and BoltzTraP2 26.3.1", "known_error": "In our tests on 18 doped crystals with gaps under 1 eV in r²SCAN, it missed 76 measured coefficients by 24 μV/K in the median, and nine in ten by under 100."}, "notes": ["BoltzTraP2 interpolated the bands from 80 k-points that symmetry leaves distinct, and misses further points near the edges by about 1 meV.", "Each mass is that of one parabolic band with as many electrons and the same conductivity or Seebeck coefficient. Those are of the electrons alone, and count the undoped crystal's own among them.", "While one sign of carrier conducts, the coefficient depends on how the relaxation time changes with energy, and not on its length. The second set of values has scattering in proportion to the density of states, which in doped crystals missed measurements by more, nearly always falling short, and sometimes had the wrong sign.", "Doping only moves the Fermi level in the static crystal's bands, which is crude at 10²¹ per cm³. Phonon drag and polarons are left out, and whether the crystal can be so doped or so heated isn't calculated.", "The remaining notes are on the crystal's structure and ground state.", "Without spin–orbit coupling, the gap in r²SCAN+rVV10 of a compound of Pb, Bi or Po can be far wider than the real one, as it is in PbTe and Bi₂Te₃.", "With spin–orbit coupling a gap in r²SCAN+rVV10 is usually too narrow, so it needn't be nearer the real one than the gap without."], "caution": "Some of these results are doubtful; see the notes after them.", "structure": {"cell": {"a": 6.885}, "sites": [["Pb", "4a", 0, 0, 0], ["S", "8c", 0.4128, 0.4128, 0.4128]], "relaxed_in": "r²SCAN+rVV10", "starting_structure": "a calculated one from the Open Quantum Materials Database"}, "values": {"net_doping_per_cm3": [1e+18, 1e+19, 1e+20, 1e+21], "seebeck_coefficient_microvolt_per_K": {"300 K": [-649, -454, -271, -111], "600 K": [-667, -550, -354, -164], "900 K": [260, -328, -384, -190]}, "seebeck_coefficient_with_scattering_by_density_of_states_microvolt_per_K": {"300 K": [-419, -225, -54, -36], "600 K": [-225, -387, -202, -80], "900 K": [417, 246, -261, -130]}, "conductivity_over_relaxation_time_1e18_per_ohm_m_s": {"300 K": [0.025, 0.25, 2.3, 18], "600 K": [0.018, 0.17, 1.7, 15], "900 K": [0.18, 0.18, 1.4, 13]}, "undoped_seebeck_coefficient_microvolt_per_K": {"600 K": 429, "900 K": 321}, "undoped_seebeck_coefficient_with_scattering_by_density_of_states_microvolt_per_K": {"600 K": 591, "900 K": 410}, "undoped_conductivity_over_relaxation_time_1e18_per_ohm_m_s": {"600 K": 0.011, "900 K": 0.21}, "undoped_carriers_of_each_sign_per_cm3": {"600 K": 1e+17, "900 K": 2.3e+18}, "fermi_level_above_the_conduction_band_bottom_eV": {"300 K": [-0.1, -0.04, 0.02, 0.11], "600 K": [-0.3, -0.18, -0.06, 0.08], "900 K": [-0.44, -0.34, -0.16, 0.04]}, "conductivity_mass_in_electron_masses": {"300 K": [1.1, 1.1, 1.2, 1.5], "600 K": [1.6, 1.6, 1.7, 1.9], "900 K": [2.0, 2.0, 2.0, 2.2]}, "seebeck_mass_in_electron_masses": {"300 K": [3.3, 3.4, 3.8, 4.1], "600 K": [3.6, 3.6, 3.6, 3.5], "900 K": [3.2, 3.2, 3.1, 2.9]}, "highest_power_factor_over_relaxation_time_1e10_W_per_m_K2_s": {"300 K": 25, "600 K": 41, "900 K": 46}, "doping_at_that_power_factor_per_cm3": {"300 K": 5e+20, "600 K": 8e+20, "900 K": 1e+21}, "seebeck_coefficient_at_that_power_factor_microvolt_per_K": {"300 K": -154, "600 K": -179, "900 K": -190}, "gap_of_these_bands_eV": 0.71}, "ground_state": {"method": "r²SCAN+rVV10", "program": "dft", "energy_above_hull_meV_per_atom": 73, "magnetic_order": "none"}, "notes_on_the_results": {"notes": ["The undoped crystal's own electrons and holes change the coefficient by 10 μV/K or more up to 10¹⁸ per cm³ at 600 K and up to 10¹⁹ at 900 K, and the second set's often at heavier doping and lower temperature too. Those values, of which some even have their sign reversed, hang on the gap, and on giving electrons and holes the same relaxation time. r²SCAN usually makes a gap too narrow. HSE06 gives these bands a gap of 1.00 eV.", "The bands have a gap of 0.71 eV, against a gap of 0.98 eV without spin–orbit coupling.", "Within 0.3 eV of their bottom, the conduction bands have minima at Γ (one valley), at a point near k = (0.33, 0.33, 0.32) (8 valleys, 0.05 eV higher), at X (3 valleys, shared by 2 bands, 0.11 eV higher) and at Γ (one valley, 0.24 eV higher). Here k is in the reciprocal axes of the conventional cell. Valleys with a barrier of under 15 meV between them count as one.", "The undoped values hang on the gap, and the coefficient above all on the assumption that electrons and holes have the same relaxation time. At 300 K the gap is too wide for the sums to give them.", "The highest power factor is sought among the dopings of 10¹⁷ to 10²¹ per cm³ that give the coefficient the carriers' own sign, and leave the Fermi level within 0.5 eV of the gap. At 900 K it is still rising at one of those limits.", "The remaining notes are on the crystal's structure and ground state.", "Another structure of this formula, one from the Materials Project in space group I4/mcm, lies 46 meV per atom below the crystal."]}, "run_times": {"this_property": ["r²SCAN single point, 2 runs (12 atoms): 6 s (32 k-points) and 8 s (128 k-points) on 4 vCPUs (AMD EPYC).", "r²SCAN single point with band energies, 3 runs (12 atoms, 5×5×5 k-mesh): from 5 s (bands at 7 k-points) to 14 s (bands at 35 k-points) on 4 vCPUs (AMD EPYC), summing to 27 s.", "r²SCAN+SOC single point with band energies, 3 runs (12 atoms, 54 k-points): from 8 s (bands at 11 k-points) to 23 s (bands at 86 k-points) on 16 vCPUs (AMD EPYC), summing to 40 s.", "BoltzTraP2, band interpolation and Boltzmann transport (12 atoms, 9 bands, 80 irreducible k-points): 3 s on 4 vCPUs (AMD EPYC).", "BoltzTraP2, band interpolation and search for valleys (12 atoms, 9 bands, 80 irreducible k-points): 2 s on 4 vCPUs (AMD EPYC).", "Together these used 14 vCPU-minutes."]}}